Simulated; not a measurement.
{"formula": "K3TbSi3O8(OH)2", "space_group": "Pnma", "property": "orbital make-up of the electronic states", "method": {"name": "r²SCAN, with Löwdin's projections of the states", "program": "our DFT code", "known_error": "In our tests on 61 crystals, our DFT code and VASP agreed within 0.05 eV on a centre and 1 point on a share nine times in ten, but another choice of orbitals often changes a share by 10 to 60% of itself, and typically moves a centre by 0.1 eV, or by 0.3 for an early metal's d and 0.7 for a metal's p."}, "notes": ["Our DFT code projects the states on free atoms' orbitals, made orthogonal by Löwdin's method, and our own script averages over energy, so counts and shares are approximate.", "A shell's centre is the mean energy of the middle 80% of its filled states, over all its element's atoms, and its marks are the means around their 10% and 90% points. Its count includes its share of the bonds, so a formally empty shell has one too.", "What a shell has below the lowest energy that is counted, as in the 2s bands of N, O and F, is left out, so its count can be short.", "Energies are from the valence-band top, and states are counted down to −12 eV, or −17 for K 3p. A shell may have gaps between its marks, so its centre is a mean and needn't be a level. Weight in a distant band can pull a mark far out, and the centre too.", "The shares of the highest filled and the lowest empty state are means over any states that are degenerate with them. Those within 0.3 eV can differ, since a flatter band nearby can outweigh that state.", "The d shell of Tb is wide enough to take in part of the neighbours' states, so its weight in the filled states can be too high.", "The remaining notes are on the crystal's structure and ground state.", "Tb is calculated as trivalent, with its 4f electrons held in the core, so their moment and levels are left out. Its PAW file is pslibrary's, regenerated with an added f projector that was set by agreement with VASP.", "Tb's filled 4f level can really lie above the anions' bands, and narrow the gap greatly.", "The gap in r²SCAN is usually too narrow, unless a real 4f level lies inside it."], "caution": "Some of these results are doubtful; see the notes after them.", "structure": {"cell": {"a": 13.219, "b": 13.505, "c": 5.892}, "sites": [["K", "4c", 0.1267, 0.25, 0.0773], ["K", "8d", 0.1373, 0.017, 0.4162], ["Tb", "4c", 0.4587, 0.25, 0.9174], ["H", "8d", 0.0722, 0.0621, 0.8892], ["Si", "4c", 0.2478, 0.25, 0.5824], ["Si", "8d", 0.0986, 0.6021, 0.9155], ["O", "4c", 0.1273, 0.25, 0.5678], ["O", "4c", 0.294, 0.25, 0.8326], ["O", "8d", 0.0313, 0.6291, 0.136], ["O", "8d", 0.043, 0.6279, 0.6809], ["O", "8d", 0.1313, 0.0174, 0.9174], ["O", "8d", 0.2115, 0.6532, 0.9344]], "relaxed_in": "r²SCAN", "starting_structure": "a measured one from the Crystallography Open Database"}, "values": {"filled_shells": {"K 3p": {"electrons_per_atom": 6.0, "centre_eV": -11.37, "lower_mark_eV": -11.5, "upper_mark_eV": -11.2}, "Tb 5d": {"electrons_per_atom": 1.2, "centre_eV": -2.26, "lower_mark_eV": -4.5, "upper_mark_eV": -0.5}, "H 1s": {"electrons_per_atom": 0.4, "centre_eV": -6.19, "lower_mark_eV": -7.6, "upper_mark_eV": -4.1}, "Si 3p": {"electrons_per_atom": 0.9, "centre_eV": -3.72, "lower_mark_eV": -6.5, "upper_mark_eV": -1.4}, "O 2p": {"electrons_per_atom": 5.1, "centre_eV": -2.06, "lower_mark_eV": -5.4, "upper_mark_eV": -0.3}}, "shares_within_0.3_eV_of_the_valence_band_top_percent": {"O 2p": 96, "Tb 5d": 1, "Si 3p": 1, "the rest": 2}, "shares_within_0.3_eV_of_the_conduction_band_bottom_percent": {"O 2p": 2, "H 1s": 2, "Si 3p": 1, "the rest": 95}, "shares_of_the_highest_filled_state_percent": {"O 2p": 98, "the rest": 1}, "shares_of_the_lowest_empty_state_percent": {"H 1s": 2, "O 2p": 1, "the rest": 97}}, "ground_state": {"method": "r²SCAN", "program": "our DFT code", "energy_above_hull_meV_per_atom": 0, "magnetic_order_without_4f_moments": "none"}, "notes_on_the_results": {"notes": ["The highest energy at which K 3p holds most of the states is −11.20 eV, and the next band begins 3.35 eV above that.", "The rest of the states lies in shells that aren't named, such as most elements' outer s, or in no orbital, as between the atoms. At the conduction-band bottom it is so large that the named shells are a poor description. Most metals' empty p shells aren't projected on, so their neighbours' counts and shares take in part of that weight."]}, "run_times": {"this_property": ["Our DFT code, r²SCAN single point with density of states (76 atoms, 45 k-points, 200-point k-mesh for the density of states): 4.4 min on 16 vCPUs (AMD EPYC)."]}}